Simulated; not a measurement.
{"formula": "La2IBr5", "space_group": "Pm", "property": "relaxed structure and formation energy", "method": {"name": "r²SCAN+rVV10", "program": "dft"}, "notes": ["A learned potential took the relaxation's first steps, and DFT finished it. No distortion of lower symmetry was looked for, except any that an order of spins or orbitals brings, so the crystal may be unstable against one.", "The values with spin–orbit coupling rest on a further run, with no atom moved. All the others leave it out.", "The hull is built from a list of measured and predicted phases of these elements, in the same method. Most of those were relaxed by a learned potential and then loosely by DFT, which in a few left the potential's cell as it was.", "A label such as La1 counts that element's sites, in the structure's order.", "Our list of phases has no other structure of this formula, so none was compared.", "The gap of a halide in r²SCAN+rVV10 is typically 25 to 35% too narrow, by our tests.", "With spin–orbit coupling a gap in r²SCAN+rVV10 is usually too narrow, so it needn't be nearer the real one than the gap without."], "structure": {"cell": {"a": 7.907, "b": 4.53, "c": 8.144, "beta": 117.8}, "sites": [["La", "1a", 0, 0, 0], ["La", "1b", 0.3386, 0.5, 0.6675], ["I", "1a", 0.4027, 0, 0.4077], ["Br", "1a", 0.0589, 0, 0.63], ["Br", "1a", 0.5784, 0, 0.9418], ["Br", "1b", 0.2743, 0.5, 0.0156], ["Br", "1b", 0.7682, 0.5, 0.7352], ["Br", "1b", 0.9709, 0.5, 0.2485]], "relaxed_in": "r²SCAN+rVV10", "before_relaxation": {"source": "a calculated one from the Open Quantum Materials Database", "space_group": "Pm", "cell": {"a": 8.039, "b": 4.527, "c": 8.173, "beta": 118.71}, "sites": [["La", "1a", 0, 0, 0], ["La", "1b", 0.3384, 0.5, 0.6732], ["I", "1a", 0.3984, 0, 0.4135], ["Br", "1a", 0.0596, 0, 0.6302], ["Br", "1a", 0.58, 0, 0.9459], ["Br", "1b", 0.274, 0.5, 0.0196], ["Br", "1b", 0.7661, 0.5, 0.7352], ["Br", "1b", 0.9729, 0.5, 0.2472]]}}, "values": {"formation_energy_eV_per_atom": -2.204, "energy_above_hull_meV_per_atom": 8, "cohesive_energy_eV_per_atom": 4.37, "band_gap_eV": 3.26, "gap_is_direct": true, "least_direct_gap_eV": 3.26, "density_g_per_cm3": 5.18, "volume_Å3_per_atom": 32.26, "magnetic_order": "none", "formation_energy_with_spin_orbit_eV_per_atom": -2.199, "band_gap_with_spin_orbit_eV": 3.04, "least_direct_gap_with_spin_orbit_eV": 3.04, "dimensions_of_bonding": 3, "is_polar": true, "nearest_neighbours_Å": {"La–Br": 3.07, "La–I": 3.3}, "neighbours": {"La1": "8 Br at 3.07 to 3.26 Å and 1 I at 3.36 Å [LaBr₈I tricapped trigonal prism]", "La2": "7 Br at 3.08 to 3.29 Å and 2 I at 3.30 Å [LaBr₇I₂ tricapped trigonal prism]", "I": "3 La (2 at 3.30 and 1 at 3.36 Å)", "Br1 and Br2": "3 La at 3.08 to 3.26 Å", "Br3 and Br4": "3 La at 3.07 to 3.18 Å", "Br5": "3 La (2 at 3.12 and 1 at 3.29 Å)"}, "lowest_mixture_of_other_formulas": [{"formula": "LaBr3", "space_group": "P6_3/m", "share_of_atoms": 0.833, "formation_energy_eV_per_atom": -2.301, "structure_is_from": "the Materials Project"}, {"formula": "LaI3", "space_group": "Cmcm", "share_of_atoms": 0.167, "formation_energy_eV_per_atom": -1.773, "structure_is_from": "the Materials Project"}], "energy_above_that_mixture_meV_per_atom": 8}, "notes_on_the_results": {"notes": ["Through its 1 I and 8 Br, La1 shares faces with 2 La, and edges with 6 La. Through its 2 I and 7 Br, La2 shares faces with 2 La, and edges with 6 La.", "The formation energy is relative to double hcp La, solid I₂ and solid Br₂.", "The relaxed crystal is itself among the listed phases, one from OQMD.", "No moments survive from a start with parallel spins.", "The band gap is direct, at Γ."], "on_the_method": {"known_error": "On compounds with a large volume per atom in our tests, it missed measured formation enthalpies by 0.06 eV per atom and volumes by 1.7% on average. Its competing phases and elements may have used any of our builds. Put on one zero, their energies agreed within 0.13 meV per atom in nine of ten, but about one magnetic run in fifty ended in another state."}}, "run_times": {"relaxation_and_ground_state": ["The learned potential PET-MAD, first guess at the structure, which DFT may not use (8 atoms): 12 s on 4 vCPUs (AMD EPYC).", "r²SCAN+rVV10 single point, 3 runs (8 atoms): from 10 s (24 k-points) to 17 s (144 k-points) on 4 vCPUs (AMD EPYC), summing to 42 s.", "r²SCAN+rVV10 relaxation (8 atoms, 45 k-points, 5 steps): 7 s on 16 vCPUs (AMD EPYC).", "r²SCAN+rVV10 single point with band energies (8 atoms, 45 k-points, bands at 96 k-points): 11 s on 16 vCPUs (AMD EPYC).", "r²SCAN+rVV10 single point with band energies (8 atoms, 45 k-points, bands at 11 k-points): 11 s on 4 vCPUs (AMD EPYC).", "r²SCAN+rVV10+SOC single point with band energies, 2 runs (8 atoms, 24 k-points): 9 s (bands at 12 k-points) and 10 s (with a search for the band edges over many further k-points) on 16 vCPUs (AMD EPYC).", "Together these used 14 vCPU-minutes."]}}